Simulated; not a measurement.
{"reaction": "Co(MeCp)(C2H4)2 + H2 → CoH(C2H4)2 + MeCpH", "what": "Exchange of MeCp in bis(ethylene)(methylcyclopentadienyl)cobalt with H2, in the gas", "ligands": {"MeCp": "methylcyclopentadienyl", "C2H4": "ethylene"}, "about": "Each species is calculated as one uncharged molecule in vacuum, in its lowest form found, whatever its form in a real solid, liquid or vapour. Molecules are chosen to fill series, and some have never been made.", "series": ["Exchange of MeCp in M(MeCp)(C2H4)2 with H2, in the gas", "Exchange of X in Co(C2H4)2X with H2, in the gas"], "method": {"program": "The DFT code, in Gaussian basis sets, with all electrons and scalar relativity (X2C).", "structures": "Shapes, conformers and spins were searched with the learned potential OrbMol-v2. The lowest few of each spin were then relaxed in PBE0-D3(BJ), which also gave the harmonic vibrations. That used x2c-TZVPPall on C and H, and the energies' basis on other atoms.", "energies": "Single points on those structures, each with a search for lower electronic states, in x2c-TZVPPall (quadruple zeta from K on) with added diffuse functions, and with no counterpoise correction. Open shells are unrestricted, and so is a singlet where that lowers it. Each species has the spin that is lowest in ωB97M-V, which is the main method. ωB97M(2) is a double hybrid. Its second-order term can fail badly for a partly filled d shell, above all in the first row.", "CCSD(T)": "On restricted Hartree–Fock orbitals, in x2c-TZVPPall, plus MP2's change on going to x2c-QZVPPall with added diffuse functions. Hf to Hg instead have cc-pwCVTZ-PP and cc-pwCVQZ-PP, with core potentials. The valence is correlated, with any shells just under it, and the rest is frozen. It isn't extrapolated to a complete basis.", "thermal_terms": "An ideal gas at 1 bar, of rigid rotors with PBE0-D3(BJ)'s unscaled harmonic vibrations. The entropy of modes under about 100 cm⁻¹ is damped by Grimme's formula. Only one conformer counts, so entropies and free energies of floppy molecules are rough. All the methods share these terms, and the spin–orbit shift.", "charges_and_bond_orders": "Intrinsic charges and spin populations come from the DFT code's own form of intrinsic atomic orbitals, and bond orders are Wiberg–Mayer indices in similar orbitals.", "spin_orbit_coupling": "Only degenerate radicals' first-order lowering is counted, from their PBE0 orbitals, or for a free atom from the DFT code's built-in PBE atom."}, "check_against_measurements": "This reaction counts as unchecked, as the check had too few cases like it. On 30 measured exchange enthalpies (nearly all the mean, per ligand, of replacing all of a centre's halides, methyls or hydrides with HF or water), ωB97M-V is off by a mean of 5 kJ/mol (11%), and passes the marks that were set beforehand.", "check_of_the_search": "Of 139 random reactions that were searched again, with 2.5 times the effort and other random starts, 0 of 263 species and 2 of 32 saddles came out over 4 kJ/mol lower. The largest fall in a barrier was 41 kJ/mol (13%). The reaction enthalpies moved by a mean of 0.1 kJ/mol (0.04%). That leaves out 1 whose repeat hadn't ended.", "doubts": ["Some of these results are doubtful; see the notes after them."], "products_less_reactants": {"enthalpy_at_298_K_kJ_per_mol": {"ωB97M-V": 135.4, "PBE0-D3(BJ)": 128.8, "r²SCAN-D4": 184.7, "ωB97M(2)": 352.9, "CCSD(T)": 232.9}, "agreement": "The 5 values agree on its sign. They span 224 kJ/mol, or 166% of ωB97M-V's.", "its_parts_kJ_per_mol": {"ωB97M-V electronic energy": 135.2, "spin–orbit shift": 0.0, "PBE0-D3(BJ) zero-point energy": 1.8, "heating to 298 K": -1.6}, "PBE0-D3(BJ)_entropy_at_298_K_J_per_mol_K": 107, "ωB97M-V_Gibbs_energy_at_1_bar_kJ_per_mol": {"298 K": 103, "500 K": 82, "700 K": 61}, "D3(BJ)_dispersion's_part_of_PBE0's_value_kJ_per_mol": 21.8}, "barrier": {"path": "One step, in the reactant's spin, in which one molecule of the co-reactant binds to the centre, and passes a hydrogen to the leaving ligand's donor atom. No other mechanism was searched, and one may be faster. Oxidative addition followed by reductive elimination, a common path on a centre with d electrons to spare, wasn't searched. No saddle in the product's spin was searched, nor the crossing to it, so the real rate may be higher or lower by powers of ten.", "search": "It's the lowest found in 96 tries with the learned potential OrbMol-v2, refined in PBE0-D3(BJ). It was followed downhill to both sides in PBE0-D3(BJ) too.", "check_against_measurements": "This kind of step is unchecked, as the check had no such case. A check on 9 measured activation energies (of β-hydride elimination from alkyls of B, Al and Ga, and of the decay of SiH4, Si2H6 and GeH4) missed its marks, as only 5 gave a saddle in PBE0. With ωB97M-V added for such saddles, 9 of the same cases give one, and ωB97M-V is off by a mean of 10 kJ/mol (6.3%), and most on Si2H6, whose saddle lies under its products. Its changes between like molecules are 83% off, and too few are clear for a verdict.", "notes": ["The saddle is a singlet, and leads to products of that spin or to their complex. Reaching the triplet product needs a change of spin, and a saddle in that spin may lie lower."], "from_the_separate_reactants_to_the_saddle_without_tunnelling": {"enthalpy_at_298_K_kJ_per_mol": {"ωB97M-V": 219.2, "PBE0-D3(BJ)": 186.1, "r²SCAN-D4": 188.8, "ωB97M(2)": 297.2}, "agreement": "The 4 values agree on its sign. They span 111 kJ/mol, or 51% of ωB97M-V's.", "no_value": {"CCSD(T)": "A species has opposed spins, which this run wasn't set up to hold."}, "its_parts_kJ_per_mol": {"ωB97M-V electronic energy": 225.4, "spin–orbit shift": 0.0, "PBE0-D3(BJ) zero-point energy": -2.9, "heating to 298 K": -3.4}, "PBE0-D3(BJ)_entropy_at_298_K_J_per_mol_K": -90, "ωB97M-V_Gibbs_energy_at_1_bar_kJ_per_mol": {"298 K": 246, "500 K": 266, "700 K": 287}, "D3(BJ)_dispersion's_part_of_PBE0's_value_kJ_per_mol": -3.4}, "saddle_in_PBE0-D3(BJ)": {"imaginary_wavenumber_cm⁻¹": 1009, "breaking": [{"bond": "H–H", "length_Å": 1.131, "order": 0.33}, {"bond": "Co–C", "length_Å": 2.236, "order": 0.2}], "forming": [{"bond": "C–H", "length_Å": 1.423, "order": 0.44}, {"bond": "Co–H", "length_Å": 1.539, "order": 0.47}], "moving_hydrogen's_intrinsic_charge_e": 0.1, "centre's_intrinsic_charge_e": 0.85, "atoms_Å": "Co 0.000 0.000 0.000; C 0.161 -1.849 1.246; C -0.901 -2.860 1.093; C -2.021 -3.034 2.050; C -0.704 -3.504 -0.098; C 0.471 -2.996 -0.720; C 1.014 -1.992 0.076; H 0.613 -1.692 2.223; H -2.676 -3.850 1.747; H -1.656 -3.249 3.059; H -2.626 -2.125 2.121; H -1.359 -4.256 -0.517; H 0.881 -3.340 -1.659; H 2.029 -1.629 0.001; C -0.701 0.226 -1.909; C -1.649 -0.432 -1.151; H -0.802 1.282 -2.134; H -0.025 -0.322 -2.556; H -1.742 -1.510 -1.187; H -2.511 0.103 -0.771; C 1.553 0.941 0.956; C 1.577 1.228 -0.399; H 1.171 1.668 1.662; H 2.218 0.196 1.377; H 1.205 2.177 -0.768; H 2.245 0.705 -1.074; H -0.948 0.413 1.140; H -0.588 -0.643 1.328"}}, "rates": {"method": "Transition-state theory for this one path, with no tunnelling or recrossing, for a free precursor molecule in 100 Pa of the co-reactant. It's capped where the step or its reverse would outrun the collisions of hard spheres 5 Å across. Oxidative addition followed by reductive elimination, a common path on a centre with d electrons to spare, wasn't searched. No saddle in the product's spin was searched, nor the crossing to it, so the real rate may be higher or lower by powers of ten. It's the forward rate alone, in the high-pressure limit, so a small molecule at a reactor's pressure can be far slower, and a surface far faster. The rates aren't checked against measurements, and an error of 10 kJ/mol changes one 8-fold at 300 °C. The methods share their entropies, whose error can be tenfold too, and isn't in the spread.", "200 °C": {"log10_of_the_rate_per_s": {"ωB97M-V": -19.1, "PBE0-D3(BJ)": -15.4, "r²SCAN-D4": -15.7, "ωB97M(2)": -27.7}, "spread_across_methods_in_powers_of_ten": 12.3, "in_ωB97M-V": {"set_by": "the saddle", "ΔH_kJ_per_mol": 218, "log10_of_the_prefactor_of_exp(−ΔH/RT)_per_s": 5.0}}, "300 °C": {"log10_of_the_rate_per_s": {"ωB97M-V": -14.8, "PBE0-D3(BJ)": -11.8, "r²SCAN-D4": -12.1, "ωB97M(2)": -22.0}, "spread_across_methods_in_powers_of_ten": 10.1, "in_ωB97M-V": {"set_by": "the saddle", "ΔH_kJ_per_mol": 218, "log10_of_the_prefactor_of_exp(−ΔH/RT)_per_s": 5.0}}, "400 °C": {"log10_of_the_rate_per_s": {"ωB97M-V": -11.9, "PBE0-D3(BJ)": -9.3, "r²SCAN-D4": -9.5, "ωB97M(2)": -17.9}, "spread_across_methods_in_powers_of_ten": 8.6, "in_ωB97M-V": {"set_by": "the saddle", "ΔH_kJ_per_mol": 218, "log10_of_the_prefactor_of_exp(−ΔH/RT)_per_s": 5.0}}}, "species": [{"species": "Co(MeCp)(C2H4)2", "name": "bis(ethylene)(methylcyclopentadienyl)cobalt", "formula": "C10H15Co", "spin": "singlet", "spins_tried": ["singlet", "triplet"], "starts_relaxed": {"by the learned potential": 74, "by DFT, until clearly higher": 7}, "in_PBE0-D3(BJ)": {"bonds_to_the_centre": [{"ligand": "MeCp", "count": 1, "binds": "by 5 of its 5 possible donor atoms", "distances_Å": {"Co–C": [2.052, 2.083, 2.085, 2.087, 2.089]}, "sum_of_those_bonds'_orders": 1.15, "ligand's_intrinsic_charge_e": -0.37}, {"ligand": "C2H4", "count": 2, "binds": "by 2 of its 2 possible donor atoms", "distances_Å": {"Co–C": [2.0, 2.004]}, "sum_of_those_bonds'_orders": 1.0, "ligand's_intrinsic_charge_e": -0.25}], "angles_degrees": {"C2H4–Co–C2H4": [98], "C2H4–Co–MeCp": [131]}, "centre's_charge_e": {"intrinsic": 0.87, "Bader": 0.66}, "dipole_moment_D": 1.04, "highest_filled_level_eV": -5.72, "orbital_gap_eV": 5.27, "zero_point_energy_kJ_per_mol": 583.9, "entropy_at_298_K_J_per_mol_K": 434, "strongest_harmonic_infrared_bands_[cm⁻¹,km/mol]": [[436, 42], [840, 46], [1237, 40], [1256, 35], [3141, 53]], "atoms_Å": "Co 0.000 0.000 0.000; C -1.057 -1.777 0.295; C -0.002 -1.985 -0.645; C -0.166 -2.500 -2.032; C 1.219 -1.689 0.008; C 0.913 -1.273 1.326; C -0.495 -1.349 1.510; H -2.108 -1.909 0.092; H 0.726 -2.316 -2.631; H -0.341 -3.579 -2.018; H -1.018 -2.038 -2.536; H 2.202 -1.748 -0.434; H 1.624 -0.944 2.067; H -1.035 -1.089 2.406; C -0.078 0.755 -1.851; C -1.351 0.756 -1.272; H 0.468 1.683 -1.962; H 0.194 -0.003 -2.575; H -2.069 -0.011 -1.542; H -1.803 1.678 -0.931; C 1.144 1.549 0.557; C -0.122 1.635 1.148; H 1.991 1.195 1.133; H 1.414 2.207 -0.257; H -0.260 1.349 2.184; H -0.843 2.360 0.791"}}, {"species": "H2", "name": "hydrogen", "formula": "H2", "smiles": "[H][H]", "spin": "singlet"}, {"species": "CoH(C2H4)2", "name": "bis(ethylene)hydridocobalt", "formula": "C4H9Co", "spin": "triplet", "⟨S²⟩_in_ωB97M-V": 2.033, "spins_tried": ["singlet", "triplet"], "electronic_energies_of_other_low_spins_over_this_one_kJ_per_mol": {"singlet": {"ωB97M-V": 78.9, "PBE0-D3(BJ)": 82.5, "r²SCAN-D4": 39.4, "ωB97M(2)": -70.8}}, "starts_relaxed": {"by the learned potential": 66, "by DFT, until clearly higher": 2}, "in_PBE0-D3(BJ)": {"bonds_to_the_centre": [{"ligand": "H", "count": 1, "distances_Å": {"Co–H": 1.574}, "bond_order": 0.49, "relaxed_force_constant_N_per_m": 181, "ligand's_intrinsic_charge_e": -0.45}, {"ligand": "C2H4", "count": 2, "binds": "by 2 of its 2 possible donor atoms", "distances_Å": {"Co–C": [2.03, 2.107]}, "sum_of_those_bonds'_orders": 0.69, "ligand's_intrinsic_charge_e": -0.27}], "angles_degrees": {"C2H4–Co–C2H4": [121], "C2H4–Co–H": [118]}, "centre's_charge_e": {"intrinsic": 0.98, "Bader": 0.75}, "centre's_intrinsic_spin_population": 2.11, "dipole_moment_D": 2.32, "highest_filled_level_eV": -6.0, "orbital_gap_eV": 4.68, "zero_point_energy_kJ_per_mol": 295.4, "entropy_at_298_K_J_per_mol_K": 359, "strongest_harmonic_infrared_bands_[cm⁻¹,km/mol]": [[377, 68], [446, 36], [1274, 108], [1551, 38], [1773, 278]], "atoms_Å": "Co 0.000 0.000 0.000; H 0.618 -1.141 -0.892; C -1.665 0.377 -1.099; C -1.785 1.119 0.063; H -2.142 -0.593 -1.191; H -1.365 0.833 -2.035; H -2.359 0.737 0.901; H -1.600 2.184 0.072; C 1.703 0.628 0.911; C 0.659 1.301 1.521; H 2.331 1.107 0.169; H 2.113 -0.276 1.349; H 0.237 0.932 2.451; H 0.449 2.337 1.293"}}, {"species": "MeCpH", "name": "1-methylcyclopentadiene", "formula": "C6H8", "smiles": "CC1=CC=CC1", "spin": "singlet"}], "notes_on_the_results": {"doubts": ["ωB97M-V's reaction energy is 98 kJ/mol below CCSD(T)'s 233 (both electronic), so the main value is unsure.", "The reaction energy by ωB97M(2) lies 168 kJ/mol outside the range of ωB97M-V, PBE0-D3(BJ) and r²SCAN-D4. Either side may be wrong, as where one determinant describes a species badly.", "The barrier by ωB97M(2) lies 78 kJ/mol outside the range of ωB97M-V, PBE0-D3(BJ) and r²SCAN-D4. Either side may be wrong, as where one determinant describes a species badly.", "The methods disagree on the spin of CoH(C2H4)2: the singlet is lower in ωB97M(2). Every value is for the triplet.", "In ωB97M-V, the saddle is a mixture of spins (⟨S²⟩ is 0.88, against 0.00 for a pure singlet), and its energy isn't corrected for that.", "CCSD(T) is unsure for Co(MeCp)(C2H4)2, whose T1 diagnostic is 0.041.", "CCSD(T) is unsure for the saddle, whose T1 diagnostic is 0.054."]}, "run_times": ["search over shapes, conformers and spins, with the learned potential OrbMol-v2, 4 runs (2 to 26 atoms): 10 to 319 s each on 4 vCPUs (AMD EPYC).", "PBE0-D3(BJ) relaxations and vibrations, in the DFT code (26 atoms): 721 s on 16 vCPUs (AMD EPYC).", "single points in four functionals, with PBE0's charges and bond orders, in the DFT code, 2 runs (26 to 28 atoms): 563 to 815 s each on 16 vCPUs (AMD EPYC, Intel Xeon).", "PBE0-D3(BJ) relaxations and vibrations, in the DFT code, 3 runs (2 to 14 atoms): 3 to 363 s each on 4 vCPUs (AMD EPYC).", "single points in four functionals, with PBE0's charges and bond orders, in the DFT code, 4 runs (2 to 14 atoms): 10 to 465 s each on 4 vCPUs (AMD EPYC).", "CCSD(T) in a triple-zeta basis, and MP2 in a quadruple-zeta one, in the DFT code (26 atoms): 46 s on one H200.", "CCSD(T) in a triple-zeta basis, and MP2 in a quadruple-zeta one, in the DFT code (2 atoms): 3 s on 4 vCPUs (AMD EPYC).", "CCSD(T) in a triple-zeta basis, and MP2 in a quadruple-zeta one, in the DFT code, 2 runs (14 atoms): 27 to 653 s each on 16 vCPUs (AMD EPYC).", "search for the saddle point, with the learned potential OrbMol-v2, 2 runs (28 atoms): 969 to 1,974 s each on 4 vCPUs (AMD EPYC).", "PBE0-D3(BJ) saddle search and vibrations, in the DFT code (28 atoms): 8,002 s on 16 vCPUs (Intel Xeon).", "CCSD(T) in a triple-zeta basis, and MP2 in a quadruple-zeta one, in the DFT code (28 atoms): 100 s on one H100."]}